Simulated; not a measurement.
{"formula": "Zr6CoAl2", "space_group": "P-62m", "property": "phonon spectrum", "method": {"name": "harmonic phonons by finite displacements in r²SCAN", "program": "Our DFT code for the forces and phonopy 4.13 for the interpolation, with our own scripts for the force constants and sums", "known_error": "In our tests of r²SCAN, 11 of 136 crystals with a measured structure had an imaginary mode, and in 7 crystals whose lowest mode was at 20i to 73i cm⁻¹, VASP's lay within 9 cm⁻¹ of it."}, "notes": ["The force constants are from frozen waves at 6 distinct wavevectors, on a superlattice that is at least 13 Å across.", "The electrons are smeared by 0.15 eV, which weakens any anomaly that comes from the Fermi surface.", "The zone's boundary is listed only where a wave doubles the cell.", "The k-points can move a metal's low modes far: in our tests a denser mesh raised one by half in one metal, and made a large imaginary one real in another.", "The spectrum is that of this magnetic state, and weak moments that the real metal lacks could hide an instability.", "The dispersion's lines are in the reciprocal axes of the conventional cell, and run from Γ up to the wave that doubles the primitive cell. A point with * is interpolated, which is least sure for the lowest branches, and can make a real mode imaginary.", "A negative frequency is an imaginary one.", "The remaining notes are on the crystal's structure and ground state.", "r²SCAN puts the magnetic metals Cr, Fe and Co too low in energy beside many of their compounds, so one that has been made can seem unstable, most of all where that element is among its competing phases."], "caution": "Some of these results are doubtful; see the notes after them.", "values": {"has_imaginary_modes": true, "most_imaginary_frequency_cm-1": -41, "most_imaginary_at": "A", "highest_frequency_cm-1": 309, "optical_frequencies_at_gamma_cm-1": [111, 111, 115, 118, 118, 126, 126, 127, 130, 147, 147, 171, 175, 175, 184, 184, 191, 203, 217, 245, 288, 288, 309, 309], "frequencies_at_zone_boundary_cm-1": {"A": [-41, -41, 25, 97, 108, 108, 108, 126, 127, 127, 137, 137, 155, 155, 158, 158, 161, 171, 182, 182, 221, 227, 257, 283, 283, 284, 284], "L": [-11, 58, 73, 80, 93, 100, 117, 124, 129, 132, 143, 144, 150, 151, 153, 161, 166, 167, 173, 180, 214, 242, 249, 279, 281, 288, 288], "M": [68, 72, 73, 75, 110, 112, 115, 117, 124, 125, 126, 136, 139, 148, 153, 174, 175, 181, 184, 188, 207, 230, 238, 287, 297, 303, 308]}, "dispersion_cm-1": {"(ζ, 0, 0)": {"ζ = 0": [0, 0, 0, 111, 111, 115, 118, 118, 126, 126, 127, 130, 147, 147, 171, 175, 175, 184, 184, 191, 203, 217, 245, 288, 288, 309, 309], "ζ = 1/4*": [37, 37, 66, 97, 103, 111, 116, 118, 121, 127, 136, 137, 139, 148, 163, 175, 176, 181, 184, 189, 205, 223, 242, 287, 291, 307, 308], "ζ = 1/2": [68, 72, 73, 75, 110, 112, 115, 117, 124, 125, 126, 136, 139, 148, 153, 174, 175, 181, 184, 188, 207, 230, 238, 287, 297, 303, 308]}, "(ζ, ζ, 0)": {"ζ = 0": [0, 0, 0, 111, 111, 115, 118, 118, 126, 126, 127, 130, 147, 147, 171, 175, 175, 184, 184, 191, 203, 217, 245, 288, 288, 309, 309], "ζ = 1/3*": [71, 81, 81, 89, 89, 93, 123, 123, 126, 126, 129, 135, 135, 148, 157, 171, 171, 183, 185, 185, 208, 234, 234, 288, 299, 299, 308], "ζ = 1/2": [68, 72, 73, 75, 110, 112, 115, 117, 124, 125, 126, 136, 139, 148, 153, 174, 175, 181, 184, 188, 207, 230, 238, 287, 297, 303, 308]}, "(0, 0, ζ)": {"ζ = 0": [0, 0, 0, 111, 111, 115, 118, 118, 126, 126, 127, 130, 147, 147, 171, 175, 175, 184, 184, 191, 203, 217, 245, 288, 288, 309, 309], "ζ = 1/4": [72, 72, 97, 109, 109, 109, 115, 131, 131, 134, 142, 142, 149, 149, 157, 173, 173, 176, 182, 182, 218, 240, 240, 289, 289, 297, 297], "ζ = 1/2": [-41, -41, 25, 97, 108, 108, 108, 126, 127, 127, 137, 137, 155, 155, 158, 158, 161, 171, 182, 182, 221, 227, 257, 283, 283, 284, 284]}}, "density_of_states": {"bin_width_cm-1": 20, "percent_of_modes": [0, 1, 2, 5, 8, 11, 13, 14, 16, 5, 4, 5, 2, 0, 12, 2], "percent_imaginary": 0.2}, "mean_frequency_cm-1": null, "zero_point_energy_meV_per_atom": null, "vibrational_entropy_J_per_K_mol_atoms": null, "isochoric_heat_capacity_J_per_K_mol_atoms": null}, "structure": {"cell": {"a": 7.927, "c": 3.337}, "sites": [["Zr", "3f", 0.4018, 0, 0], ["Zr", "3g", 0.7519, 0, 0.5], ["Co", "1a", 0, 0, 0], ["Al", "2d", "1/3", "2/3", 0.5]], "relaxed_in": "r²SCAN", "starting_structure": "a calculated one from the Materials Project"}, "ground_state": {"method": "r²SCAN", "program": "our DFT code", "energy_above_hull_meV_per_atom": 9, "magnetic_order": "ferromagnetic", "kind_of_order_is_decided_in_this_method": false}, "notes_on_the_results": {"notes": ["Those differ slightly, which adds to the error of any difference between the runs, and can by itself fail a check.", "The imaginary modes weren't calculated again with more k-points, although too few can make one where the bands are steep.", "There are imaginary modes at 2 of the 6 wavevectors that were calculated. The lowest calculated mode is 41i cm⁻¹ at A. It has 97% of its kinetic energy on Zr, and moves the atoms mostly along c. Zr moves furthest. So in r²SCAN the crystal would distort at 0 K, but that functional can invent such a mode in a magnetic metal. In our test it gave a stable ferromagnet (hcp Co) a mode of about 250i cm⁻¹ in two codes, where PBEsol has a real one at 266 cm⁻¹.", "The sums over the modes don't count as values, since they need every mode to be real. With every imaginary mode, which is 0.2% of all, taken as a real one of the same size, the sums over the zone give a mean frequency of 166 cm⁻¹, a zero-point energy of 30.9 meV per atom, and at 298 K an entropy of 33.6 and a heat capacity of 23.5 J/(K·mol of atoms). The lowest gap in the spectrum runs from 191 to 203 cm⁻¹.", "The forces are those of its calculated ferromagnetic order at 0 K.", "The remaining notes are on the crystal's structure and ground state.", "The magnetic order is undecided, since the lowest states are too close to rank with confidence. DFT often gives a metal weak moments that the real one lacks, so this one's may not be real."]}, "run_times": {"this_property": ["Our DFT code, r²SCAN single point, 29 runs (spin-polarised): from 34 s (9 atoms, 768 k-points) to 9.2 min (18 atoms, 384 k-points) on 16 vCPUs (AMD EPYC), summing to 2.4 h.", "Our DFT code, r²SCAN single point, 11 runs (36 atoms, 192 k-points, spin-polarised): 43 to 65 min each on 16 vCPUs, summing to 9.8 h.", "phonopy, phonon spectrum and thermal properties from given force constants (9 atoms): 2 s on 4 vCPUs (AMD EPYC).", "phonopy, phonon density of states from given force constants (9 atoms): 2 s on 4 vCPUs (AMD EPYC).", "phonopy, phonon dispersion from given force constants (9 atoms): 2 s on 4 vCPUs (AMD EPYC).", "Together these used 195 vCPU-hours."]}}